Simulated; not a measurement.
{"formula": "NaPb2GaO6", "space_group": "R3", "property": "effective masses", "method": {"name": "r²SCAN without spin–orbit coupling or phonons, as the bare bands' conductivity masses, averaged over each edge's carriers at 300 K", "program": "The DFT code and BoltzTraP2 26.3.1"}, "notes": ["A carrier's mass is the harmonic mean over directions.", "The distance to the next band is the least at one k-point, among the states within 0.1 eV of the edge.", "Coordinates of k are in the reciprocal axes of the conventional cell."], "caution": "Some of these results are doubtful; see the notes after them.", "structure": {"cell": {"a": 5.463, "c": 14.597}, "sites": [["Na", "3a", 0, 0, 0], ["Pb", "3a", 0, 0, 0.2157], ["Pb", "3a", 0, 0, 0.7209], ["Ga", "3a", 0, 0, 0.5139], ["O", "9b", 0.027, 0.3349, 0.1164], ["O", "9b", 0.0631, 0.6801, 0.2729]], "relaxed_in": "r²SCAN", "starting_structure": "a calculated one from the Alexandria database"}, "values": {"electron_mass_mₑ": 0.26, "electron_masses_by_direction_mₑ": {"in the ab plane": 0.26, "along c": 0.28}, "electron_density_of_states_mass_mₑ": 0.26, "effective_density_of_conduction_states_at_300_K_per_cm3": 3.2e+18, "conduction_bottom_at": "Γ", "distance_to_the_next_conduction_band_eV": 3.48, "hole_mass_mₑ": 5.6, "hole_masses_by_direction_mₑ": {"in the ab plane": 5.6, "along c": 5.7}, "hole_density_of_states_mass_mₑ": 17, "effective_density_of_valence_states_at_300_K_per_cm3": 1.7e+21, "valence_top_at": "zone-boundary point k = (0, 0.5, 1)", "distance_to_the_next_valence_band_eV": 0.0}, "ground_state": {"method": "r²SCAN", "program": "dft", "energy_above_hull_meV_per_atom": 21, "magnetic_order": "none"}, "notes_on_the_results": {"notes": ["HSE06 puts the valence top near k = (0.39, −0.13, 0.37), so the holes' masses may differ from these.", "The gap of these bands, 0.83 eV, is well under HSE06's with spin–orbit coupling, 1.55, so a light band's mass is probably too light.", "The remaining notes are on the crystal's structure and ground state.", "At its size, the gap in r²SCAN is typically 20 to 40% too narrow, by our tests, and can be under half the real one."], "on_the_method": {"known_error": "We have no test on bands as narrow as its holes', whose masses depend strongly on the functional, and whose real carriers often hop as small polarons."}}, "run_times": {"this_property": ["r²SCAN single point with band energies (10 atoms, 6×6×6 k-mesh, bands at 74 k-points): 35 s on 4 vCPUs (Intel Xeon).", "r²SCAN single point with band energies, 4 runs (10 atoms, 6×6×6 k-mesh): from 11 s to 31 s (both of those: bands at 320 k-points) on 16 vCPUs (Intel Xeon), summing to 79 s.", "BoltzTraP2, band interpolation and Boltzmann transport (10 atoms, 7 bands, 605 irreducible k-points): 9 s on 4 vCPUs (Intel Xeon).", "Together these used 24 vCPU-minutes."]}}